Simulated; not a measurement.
{"series": "Wurtzites with 6 La on cation sites, in a cell of 48 formula units, stress-free", "what_changes": "the host", "about": "These values are gathered from the members' own records, and the series may have further members that aren't given here. A pair of members is compared in the methods that have both. The methods disagree on it if two put it in opposite orders, each by more than any stated margin, and it's otherwise too close to tell if one is within that margin. Signs are counted likewise. A percentage is null where the mean size is within the margin. Agreement between methods doesn't show that they're right.", "quantities": [{"quantity": "the wurtzite phase's gap, in eV", "methods_and_checks": ["DFT, from structures that the learned potential PET-MAD proposed. Each semilocal functional has its own relaxations, and any other method is a single point on those of r²SCAN+rVV10. The gap counts a defect's level. The nearest checks against measurements follow. The HSE06 gap, against AlScN, AlBN, AlYN and ZnMgO films: 12% off on 13 values (mark 10%); the changes are 39% off; 7 of 8 go the right way. This missed our marks."], "members": [{"member": "Al0.75Sc0.25N", "r²SCAN+rVV10": 2.74, "r²SCAN": 2.77, "PBEsol": 2.3, "LDA": 2.34, "HSE06": 3.53}, {"member": "Al0.67Sc0.33N", "r²SCAN+rVV10": 2.8, "r²SCAN": 2.83, "PBEsol": 2.4, "LDA": 2.39, "HSE06": 3.63}, {"member": "Al0.83Sc0.17N", "r²SCAN+rVV10": 2.65, "r²SCAN": 2.68, "PBEsol": 2.21, "LDA": 2.25, "HSE06": 3.46}, {"member": "Ga0.75Sc0.25N", "r²SCAN+rVV10": 2.08, "r²SCAN": 2.1, "PBEsol": 1.67, "LDA": 1.78, "HSE06": 2.92}], "agreement": {"margin": 0.03, "all methods": {"on_each_member's_sign": {"agree": 4, "disagree": 0}, "on_each_pair's_order": {"agree": 6, "disagree": 0}}, "r²SCAN against r²SCAN+rVV10": {"on_each_member's_sign": {"agree": 4, "disagree": 0}, "on_each_pair's_order": {"agree": 6, "disagree": 0}, "mean_difference": 0.0275, "mean_absolute_difference_as_percent_of_the_mean_size": 1.1, "mean_absolute_difference_in_changes_between_members_as_percent_of_their_mean_size": 1.3}, "PBEsol against r²SCAN+rVV10": {"on_each_member's_sign": {"agree": 4, "disagree": 0}, "on_each_pair's_order": {"agree": 6, "disagree": 0}, "mean_difference": -0.423, "mean_absolute_difference_as_percent_of_the_mean_size": 16.5, "mean_absolute_difference_in_changes_between_members_as_percent_of_their_mean_size": 6.7}, "LDA against r²SCAN+rVV10": {"on_each_member's_sign": {"agree": 4, "disagree": 0}, "on_each_pair's_order": {"agree": 6, "disagree": 0}, "mean_difference": -0.378, "mean_absolute_difference_as_percent_of_the_mean_size": 14.7, "mean_absolute_difference_in_changes_between_members_as_percent_of_their_mean_size": 14.7}, "HSE06 against r²SCAN+rVV10": {"on_each_member's_sign": {"agree": 4, "disagree": 0}, "on_each_pair's_order": {"agree": 6, "disagree": 0}, "mean_difference": 0.817, "mean_absolute_difference_as_percent_of_the_mean_size": 31.8, "mean_absolute_difference_in_changes_between_members_as_percent_of_their_mean_size": 7.6}}}, {"quantity": "the barrier to uniform reversal by the layered hexagonal structure, in meV per formula unit", "methods_and_checks": ["DFT, from structures that the learned potential PET-MAD proposed. Each semilocal functional has its own relaxations, and any other method is a single point on those of r²SCAN+rVV10. A barrier is its top over the starting state, so it leaves out the larger climb from any lower structure on the way. Barriers have no measured values. The nearest checks against measurements follow, for r²SCAN+rVV10. The steepest slope of a uniform reversal's energy against its polarisation, in stress-free cells, against alloy films' coercive fields: 4.0 times as large on 9 values (mark 50%). This missed our marks. In clamped AlScN it's 6 times. Films switch by nuclei and moving walls. That slope's relative changes, against those of coercive fields: the changes are 39% off; 12 of 14 go the right way. This met our marks."], "members": [{"member": "Al0.75Sc0.25N", "r²SCAN+rVV10": 169.5, "r²SCAN": 176.2, "PBEsol": 128.4, "LDA": 125.4, "HSE06": 167.1}, {"member": "Al0.67Sc0.33N", "r²SCAN+rVV10": 136.8, "r²SCAN": 144.3, "PBEsol": 103.5, "LDA": 99.1, "HSE06": 136.7}, {"member": "Al0.83Sc0.17N", "r²SCAN+rVV10": 197.2, "r²SCAN": 205.2, "PBEsol": 152.7, "LDA": 150.1, "HSE06": 194.3}, {"member": "Ga0.75Sc0.25N", "r²SCAN+rVV10": 232.0, "r²SCAN": 238.5, "PBEsol": 204.9, "LDA": 210.1, "HSE06": 235.8}], "agreement": {"margin": 2.0, "all methods": {"on_each_member's_sign": {"agree": 4, "disagree": 0}, "on_each_pair's_order": {"agree": 6, "disagree": 0}}, "r²SCAN against r²SCAN+rVV10": {"on_each_member's_sign": {"agree": 4, "disagree": 0}, "on_each_pair's_order": {"agree": 6, "disagree": 0}, "mean_difference": 7.17, "mean_absolute_difference_as_percent_of_the_mean_size": 3.9, "mean_absolute_difference_in_changes_between_members_as_percent_of_their_mean_size": 1.7}, "PBEsol against r²SCAN+rVV10": {"on_each_member's_sign": {"agree": 4, "disagree": 0}, "on_each_pair's_order": {"agree": 6, "disagree": 0}, "mean_difference": -36.5, "mean_absolute_difference_as_percent_of_the_mean_size": 19.9, "mean_absolute_difference_in_changes_between_members_as_percent_of_their_mean_size": 19.2}, "LDA against r²SCAN+rVV10": {"on_each_member's_sign": {"agree": 4, "disagree": 0}, "on_each_pair's_order": {"agree": 6, "disagree": 0}, "mean_difference": -37.7, "mean_absolute_difference_as_percent_of_the_mean_size": 20.5, "mean_absolute_difference_in_changes_between_members_as_percent_of_their_mean_size": 26.2}, "HSE06 against r²SCAN+rVV10": {"on_each_member's_sign": {"agree": 4, "disagree": 0}, "on_each_pair's_order": {"agree": 6, "disagree": 0}, "mean_difference": -0.4, "mean_absolute_difference_as_percent_of_the_mean_size": 1.3, "mean_absolute_difference_in_changes_between_members_as_percent_of_their_mean_size": 7.1}}}, {"quantity": "the barrier on the lowest free path found, in meV per formula unit", "methods_and_checks": ["DFT, from structures that the learned potential PET-MAD proposed. Each semilocal functional has its own relaxations, and any other method is a single point on those of r²SCAN+rVV10. A barrier is its top over the starting state, so it leaves out the larger climb from any lower structure on the way. On a free path the rows of atoms needn't reverse in step, so its barrier depends on the cell's size. The main method is r²SCAN+rVV10. The other methods have only the saddle that is highest in the main one. Barriers have no measured values. The nearest checks against measurements follow, for r²SCAN+rVV10. The steepest slope of a uniform reversal's energy against its polarisation, in stress-free cells, against alloy films' coercive fields: 4.0 times as large on 9 values (mark 50%). This missed our marks. In clamped AlScN it's 6 times. Films switch by nuclei and moving walls. That slope's relative changes, against those of coercive fields: the changes are 39% off; 12 of 14 go the right way. This met our marks."], "members": [{"member": "Al0.75Sc0.25N", "r²SCAN+rVV10": 42.9, "r²SCAN": 39.7, "PBEsol": 40.8, "LDA": 43.5, "HSE06": 38.3}, {"member": "Al0.67Sc0.33N", "r²SCAN+rVV10": 38.3, "r²SCAN": 34.2, "PBEsol": 37.5, "LDA": 40.1, "HSE06": 33.2}, {"member": "Al0.83Sc0.17N", "r²SCAN+rVV10": 24.2, "r²SCAN": 21.2, "PBEsol": 24.7, "LDA": 26.7, "HSE06": 20.3}, {"member": "Ga0.75Sc0.25N", "r²SCAN+rVV10": 53.0, "r²SCAN": 46.7, "PBEsol": 48.5, "LDA": 53.9, "HSE06": 42.9}], "agreement": {"margin": 2.0, "all methods": {"on_each_member's_sign": {"agree": 4, "disagree": 0}, "on_each_pair's_order": {"agree": 6, "disagree": 0}}, "r²SCAN against r²SCAN+rVV10": {"on_each_member's_sign": {"agree": 4, "disagree": 0}, "on_each_pair's_order": {"agree": 6, "disagree": 0}, "mean_difference": -4.15, "mean_absolute_difference_as_percent_of_the_mean_size": 10.5, "mean_absolute_difference_in_changes_between_members_as_percent_of_their_mean_size": 11.9}, "PBEsol against r²SCAN+rVV10": {"on_each_member's_sign": {"agree": 4, "disagree": 0}, "on_each_pair's_order": {"agree": 6, "disagree": 0}, "mean_difference": -1.72, "mean_absolute_difference_as_percent_of_the_mean_size": 5.0, "mean_absolute_difference_in_changes_between_members_as_percent_of_their_mean_size": 17.9}, "LDA against r²SCAN+rVV10": {"on_each_member's_sign": {"agree": 4, "disagree": 0}, "on_each_pair's_order": {"agree": 6, "disagree": 0}, "mean_difference": 1.45, "mean_absolute_difference_as_percent_of_the_mean_size": 3.7, "mean_absolute_difference_in_changes_between_members_as_percent_of_their_mean_size": 7.3}, "HSE06 against r²SCAN+rVV10": {"on_each_member's_sign": {"agree": 4, "disagree": 0}, "on_each_pair's_order": {"agree": 6, "disagree": 0}, "mean_difference": -5.92, "mean_absolute_difference_as_percent_of_the_mean_size": 15.0, "mean_absolute_difference_in_changes_between_members_as_percent_of_their_mean_size": 21.0}}}, {"quantity": "the polarisation that reverses by the layered hexagonal structure, in μC/cm²", "methods_and_checks": ["DFT, from structures that the learned potential PET-MAD proposed. Each semilocal functional has its own relaxations, and any other method is a single point on those of r²SCAN+rVV10. The nearest checks against measurements follow, for r²SCAN+rVV10. The polarisation, against the remanent one of AlScN, AlBN, AlYN, AlGdN, GaScN and ZnMgO films: 7% off on 15 values (mark 10%); the changes are 37% off; 6 of 6 go the right way. This met our marks."], "members": [{"member": "Al0.75Sc0.25N", "r²SCAN+rVV10": 107.0, "r²SCAN": 107.0, "PBEsol": 105.4, "LDA": 106.7}, {"member": "Al0.67Sc0.33N", "r²SCAN+rVV10": 100.6, "r²SCAN": 101.1, "PBEsol": 99.0, "LDA": 99.6}, {"member": "Al0.83Sc0.17N", "r²SCAN+rVV10": 112.5, "r²SCAN": 112.3, "PBEsol": 111.1, "LDA": 112.7}, {"member": "Ga0.75Sc0.25N", "r²SCAN+rVV10": 108.5, "r²SCAN": 108.4, "PBEsol": 108.1, "LDA": 109.9}], "agreement": {"margin": 0.3, "all methods": {"on_each_member's_sign": {"agree": 4, "disagree": 0}, "on_each_pair's_order": {"agree": 6, "disagree": 0}}, "r²SCAN against r²SCAN+rVV10": {"on_each_member's_sign": {"agree": 4, "disagree": 0}, "on_each_pair's_order": {"agree": 6, "disagree": 0}, "mean_difference": 0.05, "mean_absolute_difference_as_percent_of_the_mean_size": 0.2, "mean_absolute_difference_in_changes_between_members_as_percent_of_their_mean_size": 5.9}, "PBEsol against r²SCAN+rVV10": {"on_each_member's_sign": {"agree": 4, "disagree": 0}, "on_each_pair's_order": {"agree": 6, "disagree": 0}, "mean_difference": -1.25, "mean_absolute_difference_as_percent_of_the_mean_size": 1.2, "mean_absolute_difference_in_changes_between_members_as_percent_of_their_mean_size": 10.2}, "LDA against r²SCAN+rVV10": {"on_each_member's_sign": {"agree": 4, "disagree": 0}, "on_each_pair's_order": {"agree": 6, "disagree": 0}, "mean_difference": 0.075, "mean_absolute_difference_as_percent_of_the_mean_size": 0.7, "mean_absolute_difference_in_changes_between_members_as_percent_of_their_mean_size": 20.7}}}]}